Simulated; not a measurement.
{"formula": "In4SiS4", "space_group": "Cc", "property": "spin–orbit splittings at the band edges", "method": {"name": "r²SCAN with spin–orbit coupling", "program": "dft", "known_error": "In our tests on 11 semiconductors with no atom heavier than tellurium, r²SCAN's split-off energies were typically 5% under the measured ones (in Carrier and Wei, arXiv:cond-mat/0403409), while its gaps are usually too narrow, and its spin splittings have had only one test against measurement (Sakano et al., arXiv:1205.3005)."}, "notes": ["The bands, and so the gap, were made self-consistent with spin–orbit coupling, with no atom moved.", "Coordinates of k are in the reciprocal axes of the conventional cell."], "caution": "The crystal's structure or ground state is in some doubt; see the notes after the results.", "values": {"r²SCAN_gap_without_the_coupling_eV": 1.0, "r²SCAN_gap_with_the_coupling_eV": 0.98, "valence_top_at": "near k = (0, 0.42, 0)", "conduction_bottom_at": "near k = (0.32, 0, −0.11)", "valence_spin_splitting_meV": 21, "conduction_spin_splitting_meV": 14}, "structure": {"cell": {"a": 13.619, "b": 10.829, "c": 6.843, "beta": 115.15}, "sites": [["In", "4a", 0, 0.1101, 0], ["In", "4a", 0.1755, 0.3877, 0.2787], ["In", "4a", 0.0449, 0.3902, 0.5886], ["In", "4a", 0.2329, 0.1072, 0.4587], ["Si", "4a", 0.3114, 0.2576, 0.9741], ["S", "4a", 0.1522, 0.19, 0.7898], ["S", "4a", 0.3097, 0.4426, 0.0816], ["S", "4a", 0.4018, 0.2462, 0.7841], ["S", "4a", 0.3974, 0.1483, 0.2538]], "relaxed_in": "r²SCAN+rVV10", "starting_structure": "a guess, made by putting other elements into another crystal's structure, and relaxing or resizing it with learned potentials"}, "ground_state": {"method": "r²SCAN+rVV10", "program": "dft", "energy_above_hull_meV_per_atom": 93, "magnetic_order": "none"}, "notes_on_the_results": {"notes": ["Without the coupling, neither edge is a threefold level that lies clear of the other bands, so no split-off energy is given.", "Spins at the valence edge: the band's two branches lie 21 meV apart, with their spins roughly along [3 0 −2]. The edge is a valley away from the k-points at which time reversal makes them meet, so it has no linear coefficient. Of such points the band comes nearest to the edge at the zone-boundary point k = (0.5, 0.5, 0), 46 meV lower, near which its branches part by 2αk, with α of 0.06 eV Å roughly along [2 0 3], 0.05 roughly along [1 3 −3], and under 0.05 at right angles to both.", "Spins at the conduction edge: the band's two branches lie 14 meV apart. The edge lies 0.154 Å⁻¹ from Γ, where time reversal makes them meet, and 20 meV lower than the band there. That is more than the splitting, so the edge has been moved by something else, and no linear coefficient describes it. Close to Γ the band's branches part by 2αk, with α of 0.05 eV Å along [0 1 0], under 0.05 along [3 0 −1], and next to nothing at right angles to both, which doesn't count as the edge's.", "The remaining notes are on the crystal's structure and ground state.", "The crystal's relaxation moved far from the starting structure.", "At its size, the gap in r²SCAN+rVV10 is typically 20 to 40% too narrow, by our tests, and can be under half the real one."]}, "run_times": {"this_property": ["r²SCAN single point (18 atoms, 24 k-points): 30 s on 4 vCPUs (AMD EPYC).", "r²SCAN single point (18 atoms, 96 k-points): 18 s on 16 vCPUs (AMD EPYC).", "r²SCAN single point with band energies, 3 runs (18 atoms, 24 k-points): from 14 s (bands at 23 k-points) to 23 s (bands at 67 k-points) on 16 vCPUs (AMD EPYC), summing to 56 s.", "r²SCAN single point with band energies (18 atoms, 24 k-points, bands at 15 k-points): 46 s on 4 vCPUs (AMD EPYC).", "r²SCAN+SOC single point with band energies (18 atoms, 24 k-points, with a search for the band edges over many further k-points): 90 s on 16 vCPUs (AMD EPYC).", "Together these used 49 vCPU-minutes."]}}